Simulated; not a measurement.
{"title": "Selective deposition: binding and first reactions of OctSH [1-octanethiol] on bare TiN(100)", "notation": "A star marks what is bound to the surface.", "series": [{"series": "Selective deposition: OctSH [1-octanethiol] on each surface", "what_changes": "the surface"}, {"series": "Selective deposition: each inhibitor on bare TiN(100)", "what_changes": "the inhibitor"}], "method": {"slab": "The slab was cut from the bulk crystal, with 4 atomic layers. The lowest 2 are held at the bulk's places. Its pattern was then repeated in a wider cell. For this record DFT relaxed all but the 80 held atoms of the slab's 160 (Ti₈₀N₈₀), in a periodic cell of 13.36 by 13.36 Å at 90° (1.78 nm²) that is 30 Å high.", "dft": "Plane-wave PAW DFT, with a cutoff of 510 eV (around which the plane waves fade out), a 3×3 mesh of k-points shifted from Γ by 0.5 and 0.5 of a step, Gaussian smearing of 0.2 eV and a dipole correction. Each gas is one molecule in a box, at the same cutoff. Structures were converged on r²SCAN+rVV10's own forces, to 0.03 eV/Å unless a doubt says otherwise, by our optimiser, in which a learned potential only chooses the next point. Each energy is then a single point with a search for lower electronic states, magnetic ones included. The values in optB88-vdW, rev-vdW-DF2 and RPBE are such single points on r²SCAN+rVV10's structures, and not those methods' own minima or saddles. RPBE has no dispersion term, so can put a state that dispersion binds, as it does a large adsorbed molecule, far too high.", "search_for_poses": "Poses of the whole molecule were proposed by the learned potential PET-MAD-S 1.6.0 and another learned potential, from 240 starts and by brief heating. DFT relaxed 7 of the lowest. The bound state is the lowest that stayed whole, of those and of the reactions' own starts, and a lower one may exist.", "search_for_reactions": "The sorts of reaction were chosen by rule, from the molecule's groups and the face's sites. Each was searched with the potential PET-MAD (PET-MAD-S 1.6, learned from r²SCAN without spin), with D3(BJ) added, from many docked starts at a few sites of each kind and from the lowest poses, by climbing from half-made bonds and by driving them. DFT followed the likeliest paths of the likeliest sorts, going by their tops and by how firmly their products are held. A product is its own path's, and a lower one may lie at another site. A saddle has a negative curvature in DFT, and was followed down on both sides. No barrier was searched for between the gas, the bound state and a path's own start. A lower path, or another reaction altogether, may exist.", "warnings": "The optimiser's points go through the program's interface for dynamics, which can warn of a trajectory's energy whenever the search jumps to an unrelated structure. A real change of electronic state at a given structure shows against its single point, and is then listed as a doubt.", "states": "All of these are r²SCAN+rVV10's, unless a key names another method. An atom's number is its place in the cell, and a bonded neighbour is any atom within about 1.3 times the sum of the covalent radii, which at a saddle can be a mere contact. Energies count from the surface before the step, with any arriving gas far away. An imaginary wavenumber is from DFT's curvature along a direction that the optimiser's model gave, so its size is a lower limit. Atoms' moments are Hirshfeld's. Where a molecule has no bound empty level, its LUMO is a state of its box. A d band's centre is taken from 10 eV below the Fermi level to 5 eV above. The dipole is the whole cell's, and is positive where its positive end is on top. Lists of vibrations hold the other atoms still, and so can give a smaller imaginary one. Positions are those of the molecule and the atoms that hold it, with the vacuum along +z."}, "known_errors": ["This method's transition states missed our check against measurements: r²SCAN+rVV10 put 18 of 19, mostly of small molecules on silicon and metals, lower against the gas than experiments do, and was off by 0.38 eV on average (76% of their mean size, or 3.7 decades in a rate at 250 °C), and rev-vdW-DF2 by 0.30 eV (59%). A second check judged r²SCAN+rVV10's mean errors by pass marks that we fixed beforehand. Its measurements are mostly of small molecules, and its desorptions mostly of weakly bound ones, near 200 K. The 55 free-energy barriers to desorption from metals were 22% off, mostly too high, which passes, but is no better than guessing one value for all (rev-vdW-DF2 was 30% off, mostly too low, and misses). Without Au and Ag r²SCAN+rVV10's error is 32%, which would miss. The 31 on bare oxides and graphite were 18% off, which passes (rev-vdW-DF2 was 29% off, and misses). The 20 prefactors of desorption were 1.5 decades off, mostly too high, which only just passes, but is no better than guessing one value for all. The 16 free-energy barriers to a first reaction on metals were 26% off, mostly too low, which misses (rev-vdW-DF2 was 26% off, mostly too low, and misses). The 14 free-energy barriers to a layer's decomposition on metals were 51% off, mostly too high, which misses, and is no better than guessing one value for all (rev-vdW-DF2 was 50% off, and misses). The worst was four times too high, in a perfect layer that left its fragments no free site, and 3 more layers gave no value. The 10 chances that a precursor reacts at a collision were 4.2 decades off, too high in 8, which misses, and is no better than guessing one value for all (rev-vdW-DF2 was 4.0 decades off, too high in 8, and misses). About half of those references are our estimates from the dose that saturates a face, whereas the calculation is for its best site. The 12 chances that H₂ or CH₄ reacts at a collision with a metal were 1.6 decades off, too high in 12, which passes (rev-vdW-DF2 was 1.0 decades off, too high in 10, and passes). The 43 full layers' densities were 27% off, which misses. On metals the outcome was right for 42 of 43 molecules that react on heating, and 18 of 27 that leave whole, which misses. Another 5 of its slowest cases hadn't ended. No rate was checked for a precursor of Mo, Ru or Hf, on a native oxide, or for any precursor on a layer.", "In r²SCAN+rVV10, 39 bound states moved by 0.02 eV on average (1% of the binding), and by 0.2 eV at most. The tops of 34 fastest reactions moved by 0.11 eV (11% of the barrier): four were lower by 0.1 to 0.5 eV, and three were higher, the worst by 0.8 and 1.2 eV. Once a slower reaction's top fell by 0.5 eV, which made it the fastest. Both searches share their potentials and their rules for sites, so they can miss the same path.", "Outside the rates, energies are electronic ones, extrapolated to no smearing, with no zero-point, thermal or entropy terms and no spin–orbit coupling. They hold for this slab and coverage, and the slab's size wasn't varied for this case.", "The face is one ideal slab, without steps, defects or impurities other than any that its description names, and it carries one such molecule in each cell.", "These are calculated steps on ideal slabs, and no forecast of whether or where a film grows, even where the methods agree. A rule that we built on such steps called 22 of 50 published cases of selective deposition rightly (44%), where always saying “no selectivity” gets 25."], "binding": {"value": {"quantity": "adsorption energy, which is negative where it binds. With its sign turned it's the barrier to desorption, if none lies in the way of adsorption", "eV": {"r²SCAN+rVV10": -1.51, "optB88-vdW": -1.56, "rev-vdW-DF2": -1.31, "RPBE": 0.47}, "agreement": "The slab's 3 methods with dispersion agree on the sign, and span 0.25 eV, or 17% of r²SCAN+rVV10's value. RPBE, without dispersion, has the opposite sign to r²SCAN+rVV10."}, "relaxed_poses_above_the_lowest_in_r²SCAN+rVV10_eV": "0.00, 0.00, 0.02, 0.03, 0.03, 0.03, 0.06. These are the relaxations' own energies, before any search for a lower magnetic state.", "held_by": "1 bond between its S and the face's Ti", "shortest_distances_Å": {"its S to the face's Ti": 2.69}, "states": {"the surface alone": {"bonded_neighbours_Å": {"Ti122": "N102 2.00, N157 2.12, N143 2.12, N151 2.12, N152 2.12", "Ti138": "N118 2.00, N152 2.12, N143 2.12, N144 2.12, N141 2.12"}, "bader_charges_e": {"Ti122": 1.84, "Ti138": 1.84}, "work_function_eV": 2.78, "d_band_centres_from_the_fermi_level_eV": {"Ti122": 0.6, "Ti138": 0.6}, "dipole_e_Å": -0.21}, "the free molecule": {"bonded_neighbours_Å": {"S169": "H187 1.34, C168 1.82", "H184": "C167 1.09"}, "bader_charges_e": {"S169": 0.0, "H184": -0.01}, "homo_lumo_gap_eV": {"r²SCAN+rVV10": 5.35}}, "the bound molecule": {"bonded_neighbours_Å": {"Ti122": "N102 2.00, N151 2.11, N157 2.12, N152 2.12, N143 2.12", "Ti138": "N118 2.08, N143 2.12, N152 2.12, N144 2.13, N141 2.13, S169 2.69", "S169": "H187 1.35, C168 1.83, Ti138 2.69", "H184": "C167 1.10"}, "bader_charges_e": {"Ti122": 1.82, "Ti138": 1.84, "S169": -0.04, "H184": -0.06, "sum over the atoms from the gas": -0.07}, "work_function_eV": 2.36, "dipole_e_Å": 0.2}}, "vibrations": {"method": "r²SCAN+rVV10, harmonic, with imaginary wavenumbers written as negative", "moving_atoms": "C8H18S", "zero_point_energy_less_the_reactants_eV": 0.0, "wavenumbers_per_cm": [3093, 3081, 3078, 3039, 3030, 3024, 3020, 3008, 3005, 3001, 2999, 2974, 2966, 2955, 2941, 2927, 2921, 2632, 1491, 1490, 1480, 1475, 1467, 1457, 1451, 1450, 1444, 1398, 1382, 1380, 1361, 1333, 1325, 1312, 1308, 1299, 1287, 1272, 1251, 1230, 1212, 1190, 1141, 1089, 1073, 1070, 1069, 1049, 1028, 1008, 998, 923, 900, 852, 838, 775, 734, 719, 703, 696, 483, 450, 406, 359, 287, 259, 220, 199, 194, 186, 161, 152, 144, 128, 128, 88, 74, 71, 50, 40, 17]}, "positions_Å": "N102 2.67 1.34 10.23; N118 5.34 2.67 10.24; Ti122 2.67 1.33 12.23; Ti138 5.34 2.67 12.31; N141 6.01 4.69 12.39; N143 4.67 0.65 12.38; N144 7.36 2.00 12.39; N151 0.67 2.00 12.38; N152 3.33 3.34 12.38; N157 2.00 -0.67 12.39; C161 -4.67 0.10 15.85; C162 -3.64 1.21 15.71; C163 -2.20 0.72 15.86; C164 -1.17 1.84 15.77; C165 0.27 1.34 15.80; C166 1.29 2.47 15.78; C167 2.73 1.98 15.62; C168 3.72 3.13 15.60; S169 5.35 2.56 15.00; H170 -5.68 0.47 15.70; H171 -4.62 -0.34 16.85; H172 -4.49 -0.69 15.12; H173 -3.74 1.71 14.73; H174 -3.83 2.00 16.44; H175 -1.99 -0.02 15.07; H176 -2.09 0.20 16.81; H177 -1.33 2.55 16.59; H178 -1.33 2.42 14.85; H179 0.45 0.68 14.94; H180 0.42 0.72 16.69; H181 1.05 3.15 14.95; H182 1.21 3.06 16.70; H183 2.99 1.27 16.41; H184 2.81 1.40 14.68; H185 3.84 3.55 16.59; H186 3.37 3.91 14.91; H187 6.02 3.71 15.24"}, "reactions": [{"sort": "scission of its S–H bond on the face's metal atoms", "equation": "OctSH → C₈H₁₇S* + H*, by S–H scission, on the face's metal atoms", "reacting_bonds": {"where_the_path's_search_began": "with the molecule's H brought to a Ti atom bonded to five N, and its S to a Ti atom bonded to five N", "bonds_to_break": ["S169–H187"], "pairs_that_the_search_drew_together": ["H187–Ti122", "S169–Ti121"]}, "outcome": "One saddle was found on the path. The product has a lower form, which a learned potential found and DFT relaxed, and the way to it wasn't calculated. The reaction energy is that form's.", "doubts": ["Some of these results are doubtful; see the notes after them."], "values": [{"quantity": "barrier, from the bound molecule to the highest saddle", "eV": {"r²SCAN+rVV10": 0.63, "optB88-vdW": 0.69, "rev-vdW-DF2": 0.7, "RPBE": 0.84}, "agreement": "The slab's 3 methods with dispersion span 0.07 eV, or 11% of r²SCAN+rVV10's value."}, {"quantity": "energy of the highest saddle, from the reactants apart", "eV": {"r²SCAN+rVV10": -0.88, "optB88-vdW": -0.87, "rev-vdW-DF2": -0.61, "RPBE": 1.31}, "agreement": "The slab's 3 methods with dispersion agree on the sign, and span 0.27 eV, or 31% of r²SCAN+rVV10's value. RPBE, without dispersion, has the opposite sign to r²SCAN+rVV10."}, {"quantity": "reaction energy with all the products on the surface, from the reactants apart", "eV": {"r²SCAN+rVV10": -1.97, "optB88-vdW": -1.85, "rev-vdW-DF2": -1.5, "RPBE": 0.48}, "agreement": "The slab's 3 methods with dispersion agree on the sign, and span 0.47 eV, or 24% of r²SCAN+rVV10's value. RPBE, without dispersion, has the opposite sign to r²SCAN+rVV10."}], "states": [{"state": "the path's start", "is": "a minimum", "energy_eV": -1.49, "lengths_Å": {"S169–H187": 1.35, "H187–Ti122": 3.61, "S169–Ti121": 2.69}, "bonded_neighbours_Å": {"Ti121": "N101 2.08, N150 2.13, N151 2.13, N156 2.13, N157 2.13, S169 2.69", "Ti122": "N102 1.99, N152 2.11, N143 2.11, N151 2.12, N157 2.12", "S169": "H187 1.35, C168 1.83, Ti121 2.69", "H187": "S169 1.35"}, "bader_charges_e": {"Ti121": 1.85, "Ti122": 1.83, "S169": -0.06, "H187": -0.02, "sum over the atoms from the gas": -0.08}, "work_function_eV": 2.41, "dipole_e_Å": 0.14}, {"state": "the saddle", "is": "a saddle", "energy_eV": -0.88, "lengths_Å": {"S169–H187": 1.76, "H187–Ti122": 1.98, "S169–Ti121": 2.52}, "imaginary_wavenumber_per_cm": 1002, "bonded_neighbours_Å": {"Ti121": "N150 2.11, N156 2.11, N101 2.13, N157 2.15, N151 2.16, S169 2.52", "Ti122": "H187 1.98, N102 2.09, N143 2.09, N152 2.10, N157 2.16, N151 2.16", "S169": "C168 1.82, Ti121 2.52", "H187": "Ti122 1.98"}, "bader_charges_e": {"Ti121": 1.89, "Ti122": 1.82, "S169": -0.34, "H187": -0.2, "sum over the atoms from the gas": -0.63}, "moments_muB": {"cell": 0.47, "Ti121": -0.01, "Ti122": 0.2, "S169": 0.22, "H187": 0.11}, "work_function_eV": 2.91, "dipole_e_Å": -0.35}, {"state": "the path's end", "is": "a minimum", "energy_eV": -1.79, "lengths_Å": {"S169–H187": 3.6, "H187–Ti122": 1.75, "S169–Ti121": 2.42}, "bonded_neighbours_Å": {"Ti121": "N150 2.11, N151 2.13, N156 2.14, N157 2.14, N101 2.21, S169 2.42", "Ti122": "H187 1.75, N157 2.12, N143 2.12, N151 2.13, N152 2.14, N102 2.21", "S169": "C168 1.83, Ti121 2.42", "H187": "Ti122 1.75"}, "bader_charges_e": {"Ti121": 1.92, "Ti122": 1.91, "S169": -0.56, "H187": -0.51, "sum over the atoms from the gas": -1.16}, "work_function_eV": 3.22, "dipole_e_Å": -0.67}, {"state": "the settled product", "bonded_neighbours_Å": {"Ti121": "N101 2.10, N151 2.12, N150 2.12, N157 2.15, N156 2.15, S169 2.64", "Ti122": "H187 1.76, N157 2.11, N151 2.12, N143 2.14, N152 2.15, N102 2.23", "S169": "C168 1.82, Ti121 2.64, Ti132 2.66", "H187": "Ti122 1.76"}, "bader_charges_e": {"Ti121": 1.89, "Ti122": 1.91, "S169": -0.54, "H187": -0.53}, "work_function_eV": 3.11, "dipole_e_Å": -0.56}], "vibrations_at_its_top": {"method": "r²SCAN+rVV10, harmonic, with imaginary wavenumbers written as negative", "moving_atoms": "C8H18STi2", "zero_point_energy_less_the_reactants_eV": -0.14, "wavenumbers_per_cm": [3106, 3055, 3054, 3039, 3028, 3023, 3012, 3007, 3002, 2980, 2971, 2962, 2953, 2951, 2949, 2933, 2904, 1502, 1488, 1484, 1475, 1467, 1461, 1453, 1449, 1448, 1394, 1389, 1381, 1363, 1333, 1329, 1319, 1313, 1297, 1291, 1274, 1248, 1233, 1211, 1192, 1136, 1088, 1081, 1077, 1067, 1050, 1034, 1008, 1001, 924, 904, 863, 839, 782, 763, 753, 732, 723, 709, 492, 455, 379, 310, 299, 276, 272, 269, 262, 245, 231, 227, 208, 187, 175, 169, 160, 141, 127, 110, 103, 78, 68, 51, 45, 17, -1001]}, "positions_Å": {"the saddle": "N101 0.00 0.00 10.25; N102 2.67 1.34 10.26; Ti121 -0.02 -0.01 12.39; Ti122 2.71 1.35 12.34; N143 4.68 0.67 12.39; N150 -2.01 0.67 12.38; N151 0.65 2.04 12.30; N152 3.35 3.34 12.38; N156 -0.67 -2.02 12.37; N157 2.02 -0.70 12.33; C161 1.94 -9.70 15.69; C162 2.63 -8.35 15.75; C163 1.64 -7.20 15.86; C164 2.29 -5.83 15.84; C165 1.27 -4.70 15.92; C166 1.90 -3.32 15.87; C167 0.88 -2.22 15.60; C168 1.51 -0.85 15.53; S169 0.42 0.43 14.83; H170 2.64 -10.52 15.52; H171 1.21 -9.74 14.88; H172 1.38 -9.90 16.61; H173 3.34 -8.32 16.59; H174 3.24 -8.20 14.84; H175 1.06 -7.32 16.78; H176 0.92 -7.27 15.03; H177 2.88 -5.72 14.92; H178 3.01 -5.74 16.66; H179 0.68 -4.80 16.84; H180 0.57 -4.80 15.08; H181 2.44 -3.11 16.80; H182 2.66 -3.30 15.07; H183 0.36 -2.43 14.64; H184 0.09 -2.24 16.35; H185 2.40 -0.87 14.89; H186 1.82 -0.51 16.52; H187 1.85 1.17 14.13", "the settled product": "N101 0.00 0.00 10.27; N102 2.67 1.33 10.24; Ti121 -0.04 0.00 12.37; Ti122 2.65 1.32 12.47; Ti132 -2.63 -1.32 12.37; N143 4.68 0.66 12.36; N150 -2.04 0.72 12.27; N151 0.65 2.00 12.37; N152 3.34 3.35 12.36; N156 -0.63 -2.06 12.25; N157 1.99 -0.69 12.39; C161 -0.34 -10.74 15.53; C162 0.36 -9.40 15.62; C163 -0.61 -8.25 15.84; C164 0.05 -6.88 15.82; C165 -0.92 -5.72 15.92; C166 -0.23 -4.37 15.88; C167 -1.15 -3.22 15.52; C168 -0.41 -1.91 15.34; S169 -1.37 -0.57 14.58; H170 0.35 -11.54 15.25; H171 -1.15 -10.72 14.79; H172 -0.81 -11.00 16.48; H173 1.11 -9.41 16.41; H174 0.93 -9.20 14.69; H175 -1.13 -8.39 16.79; H176 -1.38 -8.28 15.06; H177 0.64 -6.78 14.89; H178 0.80 -6.82 16.62; H179 -1.53 -5.82 16.83; H180 -1.63 -5.79 15.08; H181 0.26 -4.17 16.84; H182 0.57 -4.41 15.13; H183 -1.69 -3.46 14.59; H184 -1.95 -3.10 16.26; H185 0.48 -2.09 14.72; H186 -0.04 -1.55 16.30; H187 2.68 1.35 14.23"}, "notes_on_the_results": {"doubts": ["In the saddle the molecule comes within 2.3 Å of its periodic image, so the values are those of a crowded layer.", "The single point of the saddle has a force of 0.24 eV/Å, where the run that made its structure had 0.02. That run had no spin, and the single point has moments."]}}, {"sort": "scission of its S–H bond at the face's N", "equation": "OctSH → C₈H₁₇S* + H*, by S–H scission, with the H going to the face's N", "reacting_bonds": {"where_the_path's_search_began": "with the molecule's H brought to an N atom bonded to five Ti, and its S to a Ti atom bonded to five N", "bonds_to_form": ["H187–N141"], "bonds_to_break": ["S169–H187"], "pairs_that_the_search_drew_together": ["S169–Ti138"]}, "outcome": "One saddle was found on the path.", "values": [{"quantity": "barrier, from the bound molecule to the highest saddle", "eV": {"r²SCAN+rVV10": 0.28, "optB88-vdW": 0.36, "rev-vdW-DF2": 0.31, "RPBE": 0.35}, "agreement": "The slab's 3 methods with dispersion span 0.08 eV, or 29% of r²SCAN+rVV10's value."}, {"quantity": "energy of the highest saddle, from the reactants apart", "eV": {"r²SCAN+rVV10": -1.23, "optB88-vdW": -1.2, "rev-vdW-DF2": -1.0, "RPBE": 0.82}, "agreement": "The slab's 3 methods with dispersion agree on the sign, and span 0.23 eV, or 19% of r²SCAN+rVV10's value. RPBE, without dispersion, has the opposite sign to r²SCAN+rVV10."}, {"quantity": "reaction energy with all the products on the surface, from the reactants apart", "eV": {"r²SCAN+rVV10": -1.6, "optB88-vdW": -1.53, "rev-vdW-DF2": -1.28, "RPBE": 0.58}, "agreement": "The slab's 3 methods with dispersion agree on the sign, and span 0.32 eV, or 20% of r²SCAN+rVV10's value. RPBE, without dispersion, has the opposite sign to r²SCAN+rVV10."}], "states": [{"state": "the saddle", "is": "a saddle", "energy_eV": -1.23, "lengths_Å": {"H187–N141": 1.45, "S169–H187": 1.57, "S169–Ti138": 2.65}, "angles_deg": {"S169–H187–N141": 161}, "imaginary_wavenumber_per_cm": 903, "bonded_neighbours_Å": {"Ti138": "N143 2.06, N118 2.08, N152 2.13, N144 2.13, N141 2.21, S169 2.65", "N141": "Ti136 2.14, Ti135 2.16, Ti139 2.17, Ti99 2.20, Ti138 2.21", "S169": "H187 1.57, C168 1.83, Ti138 2.65", "H187": "S169 1.57"}, "bader_charges_e": {"Ti138": 1.85, "N141": -1.75, "S169": -0.43, "H187": 0.28, "sum over the atoms from the gas": -0.22}, "work_function_eV": 2.73, "dipole_e_Å": -0.18}, {"state": "the path's end", "is": "a minimum", "energy_eV": -1.6, "lengths_Å": {"H187–N141": 1.05, "S169–H187": 2.27, "S169–Ti138": 2.5}, "bonded_neighbours_Å": {"Ti138": "N143 2.00, N144 2.13, N152 2.13, N118 2.14, N141 2.32, S169 2.50", "N141": "H187 1.05, Ti136 2.16, Ti135 2.21, Ti139 2.22, Ti99 2.24, Ti138 2.32", "S169": "C168 1.83, Ti138 2.50", "H187": "N141 1.05"}, "bader_charges_e": {"Ti138": 1.88, "N141": -1.73, "S169": -0.59, "H187": 0.39, "sum over the atoms from the gas": -0.32}, "work_function_eV": 2.92, "dipole_e_Å": -0.37}]}], "other_sorts_that_were_searched": [{"sort": "scission of one of its C–H bonds on the face's metal atoms", "equation": "OctSH → C₈H₁₇S* + H*, by C–H scission, on the face's metal atoms", "outcome": "The potential ranked it behind those above, so DFT didn't follow it."}, {"sort": "scission of one of its C–H bonds at the face's N", "equation": "OctSH → C₈H₁₇S* + H*, by C–H scission, with the H going to the face's N", "outcome": "The potential ranked it behind those above, so DFT didn't follow it."}, {"sort": "scission of its C–S bond", "equation": "OctSH → SH* + C₈H₁₇*", "outcome": "The potential ranked it behind those above, so DFT didn't follow it."}], "rates": {"about": "Rates are by transition-state theory, from each named method's energies on r²SCAN+rVV10's structures, with a value for each temperature. The spread is the range of the methods' logarithms. rev-vdW-DF2 and optB88-vdW are close kin, so their agreement shows little. Gases are ideal, with their translation, rigid rotation, symmetry number and spin. Calculated vibrations are r²SCAN+rVV10's harmonic ones, of the whole molecule and of the surface's light atoms that it engages. A small imaginary one counts as real, and any under 50 cm⁻¹ is raised to that. Every site is taken to cover 0.2 nm², to match the calculated one, to ignore its neighbours and to trap each molecule that strikes it while it's empty. Desorption follows from that by detailed balance. “At once” marks a constant over kT/h, about 10¹³ s⁻¹, where this theory fails and no spread is given. A reaction's rate is how fast an unreacted site is converted for good, if that were its only reaction. A product can fall back until its by-product leaves, or until a further step uses it up, which is assumed to take a second. Only the time that a site spends unreacted is counted, so a rate can exceed that step's. An H atom that splits off an arriving molecule on a metal is assumed not to return. The rate includes the wait for a molecule, so it can't exceed the collisions, and methods that all reach that limit may still differ on the barrier. Tunnelling, other conformers and a weakly bound molecule's free gliding are left out, so the spread isn't the whole error. These are single steps on an ideal face, and not rates of growth.", "celsius": [150, 250, 350, 450], "gas_pressure_Pa": 10, "log10_collisions_with_a_site_per_second": [4.3, 4.3, 4.2, 4.2], "the_whole_molecule": {"vibrations": "calculated", "entropy_of_adsorption_J_per_mol_K_at_250_C_and_1_bar": -219, "desorption": {"log10_prefactor_per_second_at_250_C": 19.5, "arrhenius_activation_energy_eV_at_250_C": {"r²SCAN+rVV10": 1.45, "rev-vdW-DF2": 1.24, "optB88-vdW": 1.5}, "log10_rate_constant_per_second": {"r²SCAN+rVV10": [2.2, 5.5, 7.8, 9.3], "rev-vdW-DF2": [4.6, 7.5, 9.4, 10.8], "optB88-vdW": [1.6, 5.1, 7.4, 9.0], "spread": [3.0, 2.4, 2.0, 1.8]}}, "log10_share_of_sites_taken_if_it_did_not_react": {"r²SCAN+rVV10": [0.0, -1.3, -3.5, -5.1], "rev-vdW-DF2": [-0.5, -3.2, -5.2, -6.6], "optB88-vdW": [0.0, -0.9, -3.1, -4.8], "spread": [0.5, 2.3, 2.1, 1.8]}}, "reactions": [{"equation": "OctSH → C₈H₁₇S* + H*, by S–H scission, on the face's metal atoms", "note": "By r²SCAN+rVV10 at 250 °C its H could return within a second, so its rate holds only if that H is carried off.", "vibrations": "calculated", "over_its_transition_state_from_the_bound_molecule": {"log10_prefactor_per_second_at_250_C": 13.2, "arrhenius_activation_energy_eV_at_250_C": {"r²SCAN+rVV10": 0.53, "rev-vdW-DF2": 0.59, "optB88-vdW": 0.58}, "log10_rate_constant_per_second": {"r²SCAN+rVV10": [6.9, 8.1, 8.9, 9.5], "rev-vdW-DF2": [6.1, 7.4, 8.4, 9.0], "optB88-vdW": [6.2, 7.6, 8.5, 9.1], "spread": [0.8, 0.7, 0.5, 0.5]}}, "log10_reverse_rate_constant_per_second": {"r²SCAN+rVV10": [1.1, 3.5, 5.2, 6.4], "rev-vdW-DF2": [3.4, 5.4, 6.8, 7.7], "optB88-vdW": [2.4, 4.6, 6.1, 7.1], "spread": [2.3, 1.9, 1.6, 1.3]}, "log10_chance_that_a_colliding_molecule_reacts_before_it_leaves": {"r²SCAN+rVV10": [0.0, 0.0, 0.0, -0.2], "rev-vdW-DF2": [0.0, -0.3, -1.1, -1.7], "optB88-vdW": [0.0, 0.0, 0.0, -0.2], "spread": [0.0, 0.3, 1.1, 1.5]}}, {"equation": "OctSH → C₈H₁₇S* + H*, by S–H scission, with the H going to the face's N", "note": "By r²SCAN+rVV10 at 150 °C its product mostly falls back, so its rate rests on the assumed further step, and would be higher if that is quicker.", "vibrations": "calculated", "over_its_transition_state_from_the_bound_molecule": {"log10_prefactor_per_second_at_250_C": 12.7, "log10_rate_constant_per_second": {"r²SCAN+rVV10": [10.5, 10.9, 11.2, 11.4], "rev-vdW-DF2": [10.1, 10.6, 11.0, 11.2], "optB88-vdW": [9.6, 10.2, 10.6, 10.9], "spread": [0.9, 0.7, 0.6, 0.5]}}}]}, "run_times": ["placing of the adsorbate's starts, by geometry alone: 10 s on 4 vCPUs (Intel Xeon).", "relaxations with a learned potential, and not DFT, 2 runs (187 atoms): 1 to 45 s each on one shared H100.", "anneals by molecular dynamics, and relaxations with a learned potential, and not DFT, 3 runs (187 atoms): 23 to 38 s each on one shared H100.", "search for poses with the learned potential PET-MAD-S 1.6.0 and D3 (187 atoms): 2,159 s on 16 vCPUs (Intel Xeon).", "r²SCAN+rVV10 relaxation, with the learned potential PET-MAD choosing the steps, 9 runs (160 to 187 atoms): 194 to 2,316 s each on 32 vCPUs (AMD EPYC, Intel Xeon).", "r²SCAN+rVV10 single point, with a search for lower electronic states, 9 runs (160 to 187 atoms): 891 to 3,280 s each on 32 vCPUs (AMD EPYC, Intel Xeon).", "r²SCAN+rVV10 relaxation of a molecule in the DFT code, with the learned potential PET-MAD choosing the steps (27 atoms): 31 s on 8 vCPUs (AMD EPYC).", "r²SCAN+rVV10 single point of a molecule in the DFT code, with a search for lower electronic states (27 atoms): 34 s on 8 vCPUs (AMD EPYC).", "search for the step's paths with the learned potential PET-MAD and D3(BJ), 5 runs (187 atoms): 2,113 to 4,236 s each on 32 vCPUs (AMD EPYC, Intel Xeon).", "r²SCAN+rVV10 search for saddles and their ends in the DFT code, with the learned potential PET-MAD choosing the steps, 2 runs (187 atoms): 3,129 to 7,604 s each on 32 vCPUs (AMD EPYC, Intel Xeon).", "rev-vdW-DF2 single point of a molecule in the DFT code, with a search for lower electronic states (27 atoms): 80 s on 8 vCPUs (Intel Xeon).", "optB88-vdW single point of a molecule in the DFT code, with a search for lower electronic states (27 atoms): 24 s on 8 vCPUs (AMD EPYC).", "RPBE single point of a molecule in the DFT code, with a search for lower electronic states (27 atoms): 51 s on 8 vCPUs (Intel Xeon).", "rev-vdW-DF2 single point, with a search for lower electronic states, 3 runs (160 to 187 atoms): 407 to 812 s each on 32 vCPUs (AMD EPYC).", "optB88-vdW single point, with a search for lower electronic states, 3 runs (160 to 187 atoms): 585 to 723 s each on 32 vCPUs (AMD EPYC, Intel Xeon).", "RPBE single point, with a search for lower electronic states, 3 runs (160 to 187 atoms): 602 to 1,002 s each on 32 vCPUs (Intel Xeon).", "rev-vdW-DF2 single points on 3 structures in the DFT code, with a search for lower electronic states (187 atoms): 3,008 s on 32 vCPUs (Intel Xeon).", "optB88-vdW single points on 3 structures in the DFT code, with a search for lower electronic states (187 atoms): 2,275 s on 32 vCPUs (Intel Xeon).", "RPBE single points on 3 structures in the DFT code, with a search for lower electronic states (187 atoms): 2,363 s on 32 vCPUs (Intel Xeon).", "rev-vdW-DF2 single points on 3 structures in the DFT code, with a search for lower electronic states (187 atoms): 4,616 s on 60 vCPUs (Intel Xeon).", "optB88-vdW single points on 3 structures in the DFT code, with a search for lower electronic states (187 atoms): 2,713 s on 60 vCPUs (Intel Xeon).", "RPBE single points on 3 structures in the DFT code, with a search for lower electronic states (187 atoms): 2,046 s on 60 vCPUs (Intel Xeon).", "r²SCAN+rVV10 force constants by finite differences in the DFT code, 32 runs (160 to 187 atoms): 689 to 9,387 s each on 32 vCPUs (AMD EPYC, Intel Xeon).", "r²SCAN+rVV10 force constants by finite differences in the DFT code (27 atoms): 2,225 s on 8 vCPUs (AMD EPYC)."]}